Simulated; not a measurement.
{"property": "XPS core-level shifts at a defect", "host": "In₀.₅Ga₀.₅As, with In and Ga in alternate (001) planes (the real alloy is mostly random)", "formula": "InGaAs2", "space_group": "P-4m2", "defect": "Si on a site of In next to a vacancy of Ga", "symbol": "Si_In–v_Ga(-2)", "charge": -2, "series": ["Core-level shifts of Si in In₀.₅Ga₀.₅As, with In and Ga in alternate (001) planes (the real alloy is mostly random)", "Core-level shifts of the host's atoms around a guest on a site of In next to a vacancy of Ga in In₀.₅Ga₀.₅As, with In and Ga in alternate (001) planes (the real alloy is mostly random)"], "method": "Every value is calculated by DFT, and not measured, in the plane-wave PAW program VASP 6.6.1. The cell has 216 sites, on a lattice from r²SCAN in our DFT code, with one mean-value k-point, a cutoff of 410 eV, a finer grid for the density than usual and the PAW files As_GW, Ga_GW, In and Si_GW. The start is the lowest state of this charge in an earlier search of many sites, shapes and spins, in r²SCAN and HSE06. Its relaxation is in the meta-GGA r²SCAN, as a closed shell. That state's bonds, charges and core levels are used to choose at most three atoms, within 5.5 Å of the defect. On that structure, r²SCAN, the screened hybrid HSE06 and the GGA PBEsol give each one's binding energy as the difference of two total energies (ΔSCF), without and with a whole core hole. Its electron leaves the cell, the valence electrons relax, and the atoms and the other core electrons are held. The hole has no spin, and there is no spin–orbit coupling. Such an energy holds a constant of the PAW file, so only its shift is given, from a reference in the same supercell. Our own code aligns each cell with the perfect one by its far atoms' core levels, and takes out the potential of a charged defect's images, as Kumagai and Oba's point charges (Phys. Rev. B 89, 195205) in the crystal's calculated static permittivity. Bader charges are from critic2, with the smooth valence density summed in the whole density's basins, so they can differ from all-electron ones. The warm-ups start from neutral atoms' density, which in a charged cell draws a harmless warning from VASP's mixer (BRMIX).", "definitions": "A positive shift is to a higher binding energy. It's that between two peaks of one sample, with one Fermi level, in the limit of few defects. A defect that moves the Fermi level also moves all the peaks together, which isn't counted. A charged defect's own potential is counted, with no screening by free carriers or by a nearby defect of the other sign. The initial-state part is from the Kohn–Sham core level in the ground state, and the screening part is the rest, which is negative where the electrons screen the hole better than at the reference. The final state is the one that an SCF with a closed shell reached, and there are no satellites, widths or intensities. Few atoms lie beside a dilute defect, so a shift doesn't show that its peak could be seen. A small v is a vacancy.", "lab_check": "This method missed its lab check, whose mark was a mean miss of 25%. On 36 shifts of a host's atom with one or two known bonds changed, r²SCAN's mean miss was 0.63 eV, or 56% of the measured shifts' mean size (59% in HSE06 and 52% in PBEsol). Of the 34 that were measured at 0.3 eV or more, it gave 33 the right sign and 1 almost no shift, but it gave the smaller shift of Si–H in silicon the wrong sign. All are lines of O, C, Si, Ge or As, so no metal's line was checked, and none was measured at a lone defect in a bulk crystal. They are of the same bond at a surface, at an interface or in a film, where its strain, screening and charge differ. Our shift was too large in 13 of the 14 where our defect was charged (mostly O–H), and too small in 15 of the 22 where it was neutral. On 6 shifts between two forms of a guest, mostly in heavily doped or implanted samples, r²SCAN's mean miss was 2.55 eV (89%), with every sign right. Most of that miss is from two shifts in SiO₂ between forms of opposite charge, which it made about 2.5 times too large.", "known_error": "In our tests in r²SCAN, a cell about twice as large moved 35 shifts at 16 charged defects by a mean 0.02 eV (1.5% of their mean size) and at most 0.08, and 12 shifts at 6 neutral ones by a mean 0.04 eV (6%) and at most 0.15, at a deep defect in silicon. A cutoff of 600 eV with harder PAW files for the light elements moved 20 shifts by a mean 0.01 eV (0.7%). Like atoms' core levels in the perfect cells differ by up to 0.04 eV, and mostly by under 0.01, so a shift of under 0.1 eV means little. Searching 61 defects again, with three times the random moves, found a lower state at 7 of their 183 stable charges (4%).", "notes": ["With one k-point, atoms that should be alike beside a deep defect in silicon can differ in their places and shifts, and the most shifted of them is the one given. This host's narrow gap probably gives it the same error.", "In our tests on a few gas molecules, the frozen core of this PAW file for Si made Si 2p shifts about 10% larger than all-electron ΔSCF's in PySCF with bonds to F or Cl, and about 20% with bonds to O.", "This PAW file for As freezes the shallow 3d shell that holds the hole, which can put its shifts off, above all beside O or F. "], "lines": [{"line": "Si 2p", "atom": "Si1", "which": "the defect's own Si", "neighbours_in_r²SCAN": "4 As at 2.36 to 2.44 Å", "Bader_charge_in_r²SCAN_e": 1.06, "against": "the line of Si_Ga(+1) in the same crystal", "shift_eV": {"r²SCAN": -0.89, "HSE06": -0.91, "PBEsol": -0.83}, "agreement_between_methods": "The three methods agree on the sign. They span 0.08 eV, or 9% of their mean size.", "parts_in_r²SCAN_eV": {"initial_state": -0.9, "screening": 0.01}, "alignment_and_images_included_in_r²SCAN_eV": -0.51, "reference_sites_in_r²SCAN": [{"neighbours": "4 As at 2.40 Å", "Bader_charge_e": 1.15}]}, {"line": "As 3d", "atom": "As5", "which": "the As whose bonds the defect changes most, or one of several such, which is on or near a site of its own, 2.4 Å from the nearest part of the defect", "neighbours_in_r²SCAN": "1 Si at 2.36 Å, 1 Ga at 2.49 Å and 1 In at 2.63 Å", "Bader_charge_in_r²SCAN_e": -0.61, "against": "the line of As in the perfect crystal", "shift_eV": {"r²SCAN": -0.56, "HSE06": -0.59, "PBEsol": -0.53}, "agreement_between_methods": "The three methods agree on the sign. They span 0.06 eV, or 11% of their mean size.", "parts_in_r²SCAN_eV": {"initial_state": -0.6, "screening": 0.04}, "alignment_and_images_included_in_r²SCAN_eV": -0.35, "reference_sites_in_r²SCAN": [{"neighbours": "2 Ga at 2.48 Å and 2 In at 2.63 Å", "Bader_charge_e": -0.69}]}, {"line": "As 3d", "atom": "As4", "which": "of the As at and around the defect, the one with the largest initial-state shift, which is on or near a site of its own, 2.2 Å from the nearest part of the defect", "neighbours_in_r²SCAN": "1 Ga at 2.43 Å and 2 In at 2.59 to 2.60 Å", "Bader_charge_in_r²SCAN_e": -0.55, "against": "the line of As in the perfect crystal", "shift_eV": {"r²SCAN": -1.03, "HSE06": -1.06, "PBEsol": -0.93}, "agreement_between_methods": "The three methods agree on the sign. They span 0.13 eV, or 13% of their mean size.", "parts_in_r²SCAN_eV": {"initial_state": -1.0, "screening": -0.03}, "alignment_and_images_included_in_r²SCAN_eV": -0.34, "reference_sites_in_r²SCAN": [{"neighbours": "2 Ga at 2.48 Å and 2 In at 2.63 Å", "Bader_charge_e": -0.69}]}], "structure_in_r²SCAN": {"shape": "One Si lies on a 4-fold site of In, with 4 As at 2.36 to 2.44 Å. A 4-fold site of Ga is empty, 4.17 Å from the Si.", "largest_force_eV_per_Å": 0.02, "triplet_above_the_closed_shell_at_this_structure_and_k_point_eV": 1.09, "nearest_and_most_shifted_atoms": {"columns": "atom, x, y and z (Å from the defect's middle), Bader charge (e), and initial-state shift (eV; As 3d, Ga 2p, In 3d and Si 2p) from its own site in the perfect crystal, or for one of the defect's own atoms from its reference. The initial-state shifts of Ga and In are rough here, with the d shell frozen, which has moved them by up to 0.6 eV, or more than their size", "rows": ["Si1 -1.069 1.015 -1.475 +1.06 -0.90", "As2 1.070 0.823 2.633 -0.52 -0.92", "As3 2.973 -1.031 0.342 -0.53 -0.98", "As4 1.065 -2.909 2.644 -0.55 -1.00", "As5 -0.897 -0.761 0.062 -0.61 -0.60", "As6 -2.949 1.086 -2.986 -0.77 +0.08", "As7 -1.003 2.959 -0.022 -0.75 -0.03", "As8 0.905 1.053 -2.903 -0.75 +0.01", "In9 -1.002 -2.934 -1.423 +0.69 -0.39", "Ga10 -3.025 -0.945 1.344 +0.65 -0.41", "In11 3.118 0.926 -1.342 +0.67 -0.44", "Ga12 1.087 2.979 1.531 +0.63 -0.45", "In13 3.024 1.068 4.335 +0.67 -0.56", "In14 -0.868 1.073 4.344 +0.67 -0.53", "In15 3.027 -3.096 4.338 +0.68 -0.54", "In16 3.180 -2.967 -1.376 +0.67 -0.55", "In17 -0.876 -3.107 4.349 +0.67 -0.57", "Ga18 1.079 -5.093 1.589 +0.64 -0.64", "Ga19 5.165 -1.022 1.380 +0.64 -0.67"]}, "references": {"Si_Ga(+1)": "One Si lies on a 4-fold site of Ga, with 4 As at 2.40 Å."}, "primitive_cell_Å": ["4.1530 0.0000 0.0000", "0.0000 4.1530 0.0000", "0.0000 0.0000 5.9224"], "supercell_matrix": [[3, -3, 0], [3, 3, 0], [0, 0, 3]], "nearest_image_Å": 17.6}, "run_times": ["r²SCAN relaxation in VASP, with core levels and a triplet's single point, 2 runs (215 to 216 atoms): 1,812 to 2,156 s each on 16 vCPUs (AMD EPYC).", "r²SCAN relaxation of the perfect cell in VASP, with core levels (216 atoms): 1,506 s on 16 vCPUs (AMD EPYC).", "r²SCAN single point in VASP, and its Bader charges in critic2, 3 runs (215 to 216 atoms): 857 to 1,067 s each on 16 vCPUs (AMD EPYC, Intel Xeon).", "r²SCAN single points without a core hole and with each, in VASP, from a semilocal warm-up, 3 runs (215 to 216 atoms): 1,099 to 2,295 s each on 16 vCPUs (AMD EPYC).", "HSE06 single point without a core hole, in VASP, from a semilocal warm-up, 3 runs (215 to 216 atoms): 2,201 to 3,449 s each on 16 vCPUs (AMD EPYC).", "HSE06 single point with a core hole, in VASP, from a semilocal warm-up, 5 runs (215 to 216 atoms): 1,762 to 3,336 s each on 16 vCPUs (AMD EPYC).", "PBEsol single points without a core hole and with each, in VASP, from a semilocal warm-up, 3 runs (215 to 216 atoms): 642 to 1,661 s each on 16 vCPUs (AMD EPYC).", "PBEsol single point without a core hole, in VASP, from a semilocal warm-up (216 atoms): 262 s on 16 vCPUs (AMD EPYC)."]}